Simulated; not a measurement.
{"film": "amorphous InGaZnO₄ of low density (5.53 g/cm³)", "defect": "one H in an oxygen vacancy", "method": "Plane-wave PAW DFT in VASP 6.6.1, with the potentials In_d, Ga_d_GW, Zn, O and H, at 450 eV, in a periodic amorphous cell of about 72 metal atoms, made self-consistent at the one k-point (¼, ¼, ¼). Each run begins with a rough one in PBEsol, which in a charged cell gives a BRMIX warning, as it starts from neutral atoms. Every run is a single point at a structure that r²SCAN relaxed in our DFT code, in a cell that a learned potential had quenched. A defect's structure is a minimum from a search about one site. It needn't be the lowest there, nor its charge the stable one. The cell has one defect for about 100 O, and a uniform background cancels any charge. Its O are matched to the perfect film's by the least movement, which also names any vacant site, and a distance from the defect is from the nearest of that site and its H. r²SCAN and LAK are meta-GGAs, and HSE06 is a screened hybrid. A shift is a core electron's binding energy, as XPS sees it, less its element's mean in the perfect cell. An initial-state shift has no hole, and is that of the depth of r²SCAN's 1s level, for the metals too. A shift with the hole comes from the cost in total energy of taking an electron from one atom's O 1s, In 3d, Ga 2p or Zn 2p shell and out of the cell, while the valence electrons relax, without spin, and the atoms and the other core electrons are held. That cost less the 1s level's depth is set against its mean over eight O, or two atoms of that metal, drawn at random from the perfect cell, and the difference is added to the initial-state shift. A defect's cell is aligned with the perfect one on the levels of the half of the atoms that lie furthest from the defect. The atoms described are any hydroxyl's O, the nearest metal to any H on metal and, where electrons are trapped, the nearby metal or pair of metals whose spheres gain most s electrons in r²SCAN. Beside an H, those must also match the metals that hold the electrons in our DFT code. If that leaves no O or no metal, the most changed one is added, which is that within 4 Å whose 1s level the defect moves most, up or down. In, Ga and Zn count as bonded to O within 2.65, 2.35 and 2.5 Å, and to H within 2.45, 2.2 and 2.25, and H to O within 1.3.", "film's_making": "The film is modelled by 8 cubic, periodic and stoichiometric cells of 168 atoms, with no surface and no hydrogen of their own. A learned potential cooled each from a melt, at 10 K/ps from 1,900 to 700 K, in a swollen box that it then released, which left it less dense, with wider voids. r²SCAN relaxed the cells to zero pressure, though a cube keeps a shear stress of about 1 GPa, and aged them: it put a vacancy (neutral, and +2) or a proton at each O, or a hydride beside each metal atom, relaxed, undid that and relaxed again, and kept any form that was over 0.04 eV lower with no O–O or metal–metal bond. A wider search can still find lower ones. A sputtered or ALD film isn't made so, and its structure may differ.", "known_errors": "An initial-state shift can have the wrong sign beside a defect: in our first 450 or so defects, r²SCAN's hole added 0.4 to 1.0 eV at a hydroxyl, and took 0.3 to 1.0 eV from a metal with trapped electrons, 0.2 ± 0.1 from a hydride's metal and 0.1 ± 0.2 from an O beside a vacancy. Beside a charged defect that was alone, with no free carriers, the shifts would be roughly 0.2 eV higher for each positive charge and lower for each negative one, which can be 100% of them, and that isn't added. The few drawn atoms leave the zero of the shifts with a hole unsure by about 0.04 eV, or 8% of a shift of 0.5 eV. In five defects' cells, a cutoff of 600 eV or four k-points moved r²SCAN's shifts by at most 0.01 eV, or 2% of their mean size. Between gases, such shifts were within about 5% of those of PySCF with all electrons, though each metal had only two or three gases. No larger cell was tried, and no second code has repeated a film.", "lab_check": "Against hydroxyls' measured O 1s shifts in eight crystalline hydroxides and oxyhydroxides, r²SCAN's were 14% (0.16 eV) off on average, mostly too small, which passes our bar of 25%. LAK's and HSE06's were 12% off. In amorphous InGaZnO₄, ZnGa₂O₄ and ZnAl₂O₄, seven separations of O 1s from a metal's line, less the same in that metal's own oxide, were 92% (0.23 eV) off in r²SCAN, which misses that bar, though the sources themselves scatter by 0.1 to 0.3 eV. The shifts of metal–metal bonds in GaSe and InSe had the right sign and were 33% too small, but are too few for a test. No shift at a vacancy or a hydride was checked.", "series": "XPS shifts: single H atoms in oxygen vacancies in amorphous InGaZnO₄ of low density (5.53 g/cm³)", "cell": {"name": "cell 2, site 166", "atoms_with_no_defect": "In24 Ga24 Zn24 O96", "side_Å": 12.94, "film's_density_g/cm³": 5.53}, "charge": "+1", "hydrogen_is": "H on metal", "metals_about_the_vacant_site_in_the_perfect_film": "In3Ga", "atoms_within_4_Å_of_the_defect_or_described_below,_by_their_numbers_in_this_cell,_xyz_in_Å": "the vacant site: 0.40 0.10 0.17; H 167: 0.00 0.00 0.00; Ga 43: -0.39 -0.18 -1.59; In 2: -1.15 -0.61 1.61; O 89: 2.35 1.49 0.25; In 0: 0.65 2.23 1.32; O 143: -0.12 0.83 2.64; In 13: 2.97 -0.43 -0.04; O 104: 1.92 -2.12 0.60; O 145: -2.08 0.48 -1.80; O 121: -0.16 -1.94 -2.01; O 126: 0.67 1.08 -2.50; O 165: -1.99 -2.09 0.37; O 109: 0.16 3.10 -0.51; O 119: -2.97 0.34 1.05; Zn 65: 1.44 -2.76 -1.15; O 83: 2.66 -1.11 -1.99; O 91: -0.22 -2.27 2.66; In 18: 1.99 2.82 -1.44; In 20: -3.36 -0.93 -0.75; Ga 38: 1.41 -3.11 2.17", "about_this_form": ["The film doesn't go back once this defect is undone, so its changes include a lasting rearrangement."], "atoms": [{"line": "O 1s of atom 143", "is": "the most changed O within 4 Å", "neighbours_(and_how_many_O_each_metal_has)": "Zn at 1.98 Å (4 O), In at 2.06 Å (5 O), In at 2.07 Å (5 O), In at 2.48 Å (6 O)", "from_the_defect_Å": 2.63, "in_the_perfect_film": "Zn at 2.03 Å (4 O), In at 2.08 Å (5 O), In at 2.15 Å (6 O), In at 2.21 Å (6 O)", "moved_from_there_Å": 0.19, "initial-state_shift_in_r²SCAN_eV": 0.15, "of_which_the_change_from_the_perfect_film_eV": 0.18, "shift_with_the_hole_eV": {"r²SCAN": -0.06, "LAK": -0.06, "HSE06": -0.05}}, {"line": "Ga 2p of atom 43", "is": "the nearest metal to an H on metal", "neighbours": "O at 1.81, 1.83 and 1.88 Å; H at 1.65 Å; nearest metal Ga at 3.11 Å", "from_the_defect_Å": 1.65, "in_the_perfect_film": "O at 1.82, 1.84, 1.87 and 1.87 Å; nearest metal Ga at 3.10 Å", "moved_from_there_Å": 0.12, "initial-state_shift_in_r²SCAN_eV": 0.1, "of_which_the_change_from_the_perfect_film_eV": 0.36, "shift_with_the_hole_eV": {"r²SCAN": -0.08, "LAK": -0.09, "HSE06": -0.09}}], "other_atoms_within_4_Å": {"columns": "the atom (and its neighbours), its distance from the defect in Å, its initial-state shift in r²SCAN, and the change in that from the perfect film, in eV", "rows": ["In 2 (5 O and 1 H, was 5 O) 2.07 -0.11 0.14", "O 89 (In3, was In4) 2.40 -0.05 0.11", "In 0 (5 O, was 6 O) 2.44 -0.05 -0.02", "In 13 (4 O, was 5 O) 2.64 0.17 0.05", "O 104 (InGaZn) 2.73 -0.30 0.13", "O 145 (In2Ga) 2.79 -0.23 0.00", "O 121 (InGaZn) 2.79 -0.46 0.08", "O 126 (In2Ga2) 2.80 0.54 0.17", "O 165 (In3) 2.91 -0.36 0.04", "O 109 (In2Zn) 3.08 -0.27 0.00", "O 119 (In3Zn) 3.17 -0.44 -0.10", "Zn 65 (4 O) 3.31 -0.07 -0.02", "O 83 (In2Zn2) 3.35 -0.27 0.08", "O 91 (In2GaZn) 3.49 0.21 -0.12", "In 18 (6 O) 3.54 0.04 0.15", "In 20 (6 O) 3.57 -0.20 0.04", "Ga 38 (5 O) 3.92 0.05 -0.02"]}, "initial-state_shifts_in_r²SCAN_of_the_cell's_95_O": {"mean_change_from_the_perfect_film_of_the_11_within_4_Å_eV": 0.05, "greatest_eV": {"here": 0.81, "at_the_same_sites_in_the_perfect_film": 0.8}, "number_over_+0.8_eV": {"here": 1, "at_the_same_sites_in_the_perfect_film": 1}}, "rough_addition_to_the_shifts_beside_the_defect_if_it_were_alone,_with_no_background_or_free_carriers,_as_a_point_charge_in_the_film's_calculated_static_permittivity_eV": 0.24, "mean_seconds_for_one_hole_on_16_vCPUs,_with_the_last_two_starting_from_r²SCAN's_orbitals": {"the start in PBEsol": 188, "r²SCAN": 382, "LAK": 390, "HSE06": 2428}, "run_times": ["r²SCAN ground state, with core levels and field gradients, in VASP, 2 runs (168 atoms): 938 to 1,280 s each on 16 vCPUs (AMD EPYC, Intel Xeon).", "single points with a core hole in r²SCAN, then LAK, then HSE06, in VASP, 2 runs (168 atoms): 2,816 to 3,961 s each on 16 vCPUs (AMD EPYC, Intel Xeon).", "LAK ground state, with core levels and field gradients, in VASP (168 atoms): 841 s on 16 vCPUs (AMD EPYC).", "HSE06 ground state, with core levels and field gradients, in VASP (168 atoms): 3,101 s on 16 vCPUs (Intel Xeon)."]}